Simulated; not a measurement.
{"material": "amorphous Zr₀.₉Ga₀.₁O₁.₉₅ on GaN", "family": "amorphous insulators on GaN and silicon carbide", "design": {"channel": "GaN", "host": "Zr", "guest": "Ga", "share": 0.1, "nitrogen": 0}, "what": "one periodic stack of amorphous Zr₀.₉Ga₀.₁O₁.₉₅ and GaN(0001), with two interfaces", "formula": "Ga124Zr33H18N120O81", "method": "Quenched from the melt with the learned potential PET-MAD, and partly relaxed in r²SCAN with the channel's inner planes held. The barriers use this stack's line-up, HSE06 edges for the channel, and dielectric-dependent PBE0 edges for the vibrating glass. The channel is two mirrored halves, whose backs are capped with hydrogen and face each other across a gap.", "check_against_measurements": {"summary": "Barriers for holes were compared with 18 photoemission values from three groups, mostly of simple oxides on GaN. A change of insulator within one group's values was 0.63 eV off, against 1.03 eV for predicting no change, but among the metal oxides alone it was hardly better than predicting no change. Barriers for electrons failed the same check (1.6 eV off, no better than no change), and oxynitrides, the interface's own dipole and the other properties are unchecked.", "properties": {"barrier for holes": {"bar": "missed, with an error in a change of 0.63 eV, where 0.5 was allowed and predicting no change gives 1.03", "least_change_taken_as_resolved": "0.65 eV"}}, "failed": {"barrier for electrons": "an error in a change of 1.63 eV, against a bar of 0.50 and 1.60 for predicting no change"}}, "known_limit": "Against 12 measured cases on GaN and SiC, ten of this method's conduction edges were within about 0.8 eV, as often high as low. MgO's was about 3 eV too low, and that of an oxide of Al and Ti 1.5 eV too high. So a change in the barrier for electrons between insulators was no better than predicting none.", "caveats": ["By our own rule, a cell is partly crystallised if its cations' strongest Bragg peak is over half a perfect crystal's. Glassy ones have 0.15 to 0.4 of it, and some lie between.", "The hybrid's gaps of these glasses can miss those of real films by about 2 eV either way. Silica's is 9.9 eV against a measured 8.9 (Afanas'ev and Stesmans, 2000), and MgO's barriers on GaN are 2.3 eV for holes and 0.1 for electrons, against a measured 1.2 and 2.8 (Supardan and colleagues, 2019)."], "against_photoemission": "This very pair wasn't compared. In the check's ZrO₂ on GaN, the insulator's conduction edge over the channel's valence edge is 0.32 eV below one group's measured value, and the barrier for holes is 0.75 eV above one group's measured value. This design may miss by another amount.", "quench_ps": 13.8, "partly_crystallised": false, "strongest_bragg_peak_of_the_cations": 0.292, "barriers_ev": {"electrons": 1.236, "holes": 1.255}, "r2scan_gap_at_one_k_point_ev": 2.338, "largest_force_left_ev_angstrom": 0.072, "structure_from_learned_potential": {"lattice_angstrom": [[9.567, 5.524, 0.0], [-9.567, 5.524, 0.0], [0.0, 0.0, 44.738]], "sites_fractional": [["Ga", 0.9996, 0.4973, 0.6272], ["Ga", 0.1647, 0.8299, 0.6255], ["Ga", 0.9991, 0.9983, 0.6197], ["Ga", 0.169, 0.3377, 0.6267], ["Ga", 0.3373, 0.6661, 0.6288], ["Ga", 0.3393, 0.1677, 0.6261], ["Ga", 0.4958, 0.4935, 0.6264], ["Ga", 0.6627, 0.8253, 0.6278], ["Ga", 0.5011, 0.9967, 0.6271], ["Ga", 0.6692, 0.3362, 0.6289], ["Ga", 0.8292, 0.6627, 0.6295], ["Ga", 0.8342, 0.1647, 0.6265], ["N", 0.1685, 0.6639, 0.6136], ["N", 0.3341, 0.9981, 0.6122], ["N", 0.1686, 0.1669, 0.6137], ["N", 0.3339, 0.5007, 0.6118], ["N", 0.5016, 0.832, 0.6125], ["N", 0.5031, 0.3316, 0.6118], ["N", 0.6652, 0.6612, 0.6133], ["N", 0.8296, 0.9936, 0.6124], ["N", 0.6669, 0.1672, 0.6141], ["N", 0.8348, 0.5019, 0.6133], ["N", 0.9947, 0.8285, 0.6126], ["N", 0.0005, 0.3321, 0.6118], ["Ga", 0.1674, 0.6654, 0.5696], ["Ga", 0.3341, 0.9999, 0.569], ["Ga", 0.1688, 0.1688, 0.5685], ["Ga", 0.3339, 0.501, 0.569], ["Ga", 0.4997, 0.8327, 0.5693], ["Ga", 0.5015, 0.3338, 0.5689], ["Ga", 0.6667, 0.6658, 0.5696], ["Ga", 0.8307, 0.9989, 0.5683], ["Ga", 0.6663, 0.1673, 0.5698], ["Ga", 0.8332, 0.5002, 0.5697], ["Ga", 0.9987, 0.8305, 0.5684], ["Ga", 0.0002, 0.3337, 0.5689], ["N", 0.0, 0.5, 0.5548], ["N", 0.1667, 0.8333, 0.5548], ["N", 0.0, 0.0, 0.5548], ["N", 0.1667, 0.3333, 0.5548], ["N", 0.3333, 0.6667, 0.5548], ["N", 0.3333, 0.1667, 0.5548], ["N", 0.5, 0.5, 0.5548], ["N", 0.6667, 0.8333, 0.5548], ["N", 0.5, 0.0, 0.5548], ["N", 0.6667, 0.3333, 0.5548], ["N", 0.8333, 0.6667, 0.5548], ["N", 0.8333, 0.1667, 0.5548], ["Ga", 0.0, 0.5, 0.511], ["Ga", 0.1667, 0.8333, 0.511], ["Ga", 0.0, 0.0, 0.511], ["Ga", 0.1667, 0.3333, 0.511], ["Ga", 0.3333, 0.6667, 0.511], ["Ga", 0.3333, 0.1667, 0.511], ["Ga", 0.5, 0.5, 0.511], ["Ga", 0.6667, 0.8333, 0.511], ["Ga", 0.5, 0.0, 0.511], ["Ga", 0.6667, 0.3333, 0.511], ["Ga", 0.8333, 0.6667, 0.511], ["Ga", 0.8333, 0.1667, 0.511], ["N", 0.1667, 0.6667, 0.4967], ["N", 0.3333, 1.0, 0.4967], ["N", 0.1667, 0.1667, 0.4967], ["N", 0.3333, 0.5, 0.4967], ["N", 0.5, 0.8333, 0.4967], ["N", 0.5, 0.3333, 0.4967], ["N", 0.6667, 0.6667, 0.4967], ["N", 0.8333, 1.0, 0.4967], ["N", 0.6667, 0.1667, 0.4967], ["N", 0.8333, 0.5, 0.4967], ["N", 0.0, 0.8333, 0.4967], ["N", 1.0, 0.3333, 0.4967], ["Ga", 0.1667, 0.6667, 0.453], ["Ga", 0.3333, 1.0, 0.453], ["Ga", 0.1667, 0.1667, 0.453], ["Ga", 0.3333, 0.5, 0.453], ["Ga", 0.5, 0.8333, 0.453], ["Ga", 0.5, 0.3333, 0.453], ["Ga", 0.6667, 0.6667, 0.453], ["Ga", 0.8333, 1.0, 0.453], ["Ga", 0.6667, 0.1667, 0.453], ["Ga", 0.8333, 0.5, 0.453], ["Ga", 0.0, 0.8333, 0.453], ["Ga", 1.0, 0.3333, 0.453], ["N", 0.0, 0.5, 0.4387], ["N", 0.1667, 0.8333, 0.4387], ["N", 0.0, 0.0, 0.4387], ["N", 0.1667, 0.3333, 0.4387], ["N", 0.3333, 0.6667, 0.4387], ["N", 0.3333, 0.1667, 0.4387], ["N", 0.5, 0.5, 0.4387], ["N", 0.6667, 0.8333, 0.4387], ["N", 0.5, 0.0, 0.4387], ["N", 0.6667, 0.3333, 0.4387], ["N", 0.8333, 0.6667, 0.4387], ["N", 0.8333, 0.1667, 0.4387], ["Ga", 0.0, 0.5, 0.3949], ["Ga", 0.1667, 0.8333, 0.3949], ["Ga", 0.0, 0.0, 0.3949], ["Ga", 0.1667, 0.3333, 0.3949], ["Ga", 0.3333, 0.6667, 0.3949], ["Ga", 0.3333, 0.1667, 0.3949], ["Ga", 0.5, 0.5, 0.3949], ["Ga", 0.6667, 0.8333, 0.3949], ["Ga", 0.5, 0.0, 0.3949], ["Ga", 0.6667, 0.3333, 0.3949], ["Ga", 0.8333, 0.6667, 0.3949], ["Ga", 0.8333, 0.1667, 0.3949], ["N", 0.1667, 0.6667, 0.3806], ["N", 0.3333, 1.0, 0.3806], ["N", 0.1667, 0.1667, 0.3806], ["N", 0.3333, 0.5, 0.3806], ["N", 0.5, 0.8333, 0.3806], ["N", 0.5, 0.3333, 0.3806], ["N", 0.6667, 0.6667, 0.3806], ["N", 0.8333, 1.0, 0.3806], ["N", 0.6667, 0.1667, 0.3806], ["N", 0.8333, 0.5, 0.3806], ["N", 0.0, 0.8333, 0.3806], ["N", 1.0, 0.3333, 0.3806], ["H", 0.3333, 1.0, 0.3578], ["H", 0.1667, 0.1667, 0.3578], ["H", 0.3333, 0.5, 0.3578], ["H", 0.5, 0.8333, 0.3578], ["H", 0.6667, 0.6667, 0.3578], ["H", 0.6667, 0.1667, 0.3578], ["H", 0.8333, 0.5, 0.3578], ["H", 0.0, 0.8333, 0.3578], ["H", 1.0, 0.3333, 0.3578], ["Ga", 0.0053, 0.5039, 0.9985], ["Ga", 0.1741, 0.8393, 0.0006], ["Ga", 0.0085, 0.0049, 0.0016], ["Ga", 0.1717, 0.3386, 0.9993], ["Ga", 0.3397, 0.6745, 0.9982], ["Ga", 0.3415, 0.1765, 0.0001], ["Ga", 0.5081, 0.508, 0.0017], ["Ga", 0.6739, 0.844, 0.9996], ["Ga", 0.5038, 0.005, 0.9989], ["Ga", 0.6728, 0.3452, 0.9995], ["Ga", 0.8381, 0.675, 0.0023], ["Ga", 0.8426, 0.1723, 0.9996], ["N", 0.1719, 0.6702, 0.0131], ["N", 0.3397, 0.0073, 0.0138], ["N", 0.174, 0.1749, 0.0147], ["N", 0.337, 0.5066, 0.0134], ["N", 0.5035, 0.8391, 0.014], ["N", 0.5071, 0.3417, 0.0156], ["N", 0.671, 0.6763, 0.0152], ["N", 0.8404, 0.0056, 0.0145], ["N", 0.6728, 0.1732, 0.0124], ["N", 0.8432, 0.5091, 0.0146], ["N", 0.0103, 0.8404, 0.0159], ["N", 0.0054, 0.3389, 0.014], ["Ga", 0.1672, 0.6666, 0.0573], ["Ga", 0.3344, 0.0011, 0.0577], ["Ga", 0.168, 0.1682, 0.058], ["Ga", 0.3334, 0.5009, 0.0575], ["Ga", 0.5001, 0.8337, 0.0576], ["Ga", 0.5011, 0.3343, 0.0584], ["Ga", 0.6671, 0.6681, 0.0584], ["Ga", 0.8339, 0.0004, 0.058], ["Ga", 0.6674, 0.1675, 0.057], ["Ga", 0.835, 0.5009, 0.0579], ["Ga", 0.0017, 0.8344, 0.0587], ["Ga", 0.0008, 0.3341, 0.0577], ["N", 0.0, 0.5, 0.0724], ["N", 0.1667, 0.8333, 0.0724], ["N", 0.0, 0.0, 0.0724], ["N", 0.1667, 0.3333, 0.0724], ["N", 0.3333, 0.6667, 0.0724], ["N", 0.3333, 0.1667, 0.0724], ["N", 0.5, 0.5, 0.0724], ["N", 0.6667, 0.8333, 0.0724], ["N", 0.5, 0.0, 0.0724], ["N", 0.6667, 0.3333, 0.0724], ["N", 0.8333, 0.6667, 0.0724], ["N", 0.8333, 0.1667, 0.0724], ["Ga", 0.0, 0.5, 0.1161], ["Ga", 0.1667, 0.8333, 0.1161], ["Ga", 0.0, 0.0, 0.1161], ["Ga", 0.1667, 0.3333, 0.1161], ["Ga", 0.3333, 0.6667, 0.1161], ["Ga", 0.3333, 0.1667, 0.1161], ["Ga", 0.5, 0.5, 0.1161], ["Ga", 0.6667, 0.8333, 0.1161], ["Ga", 0.5, 0.0, 0.1161], ["Ga", 0.6667, 0.3333, 0.1161], ["Ga", 0.8333, 0.6667, 0.1161], ["Ga", 0.8333, 0.1667, 0.1161], ["N", 0.1667, 0.6667, 0.1304], ["N", 0.3333, 1.0, 0.1304], ["N", 0.1667, 0.1667, 0.1304], ["N", 0.3333, 0.5, 0.1304], ["N", 0.5, 0.8333, 0.1304], ["N", 0.5, 0.3333, 0.1304], ["N", 0.6667, 0.6667, 0.1304], ["N", 0.8333, 1.0, 0.1304], ["N", 0.6667, 0.1667, 0.1304], ["N", 0.8333, 0.5, 0.1304], ["N", 0.0, 0.8333, 0.1304], ["N", 1.0, 0.3333, 0.1304], ["Ga", 0.1667, 0.6667, 0.1742], ["Ga", 0.3333, 1.0, 0.1742], ["Ga", 0.1667, 0.1667, 0.1742], ["Ga", 0.3333, 0.5, 0.1742], ["Ga", 0.5, 0.8333, 0.1742], ["Ga", 0.5, 0.3333, 0.1742], ["Ga", 0.6667, 0.6667, 0.1742], ["Ga", 0.8333, 1.0, 0.1742], ["Ga", 0.6667, 0.1667, 0.1742], ["Ga", 0.8333, 0.5, 0.1742], ["Ga", 0.0, 0.8333, 0.1742], ["Ga", 1.0, 0.3333, 0.1742], ["N", 0.0, 0.5, 0.1885], ["N", 0.1667, 0.8333, 0.1885], ["N", 0.0, 0.0, 0.1885], ["N", 0.1667, 0.3333, 0.1885], ["N", 0.3333, 0.6667, 0.1885], ["N", 0.3333, 0.1667, 0.1885], ["N", 0.5, 0.5, 0.1885], ["N", 0.6667, 0.8333, 0.1885], ["N", 0.5, 0.0, 0.1885], ["N", 0.6667, 0.3333, 0.1885], ["N", 0.8333, 0.6667, 0.1885], ["N", 0.8333, 0.1667, 0.1885], ["Ga", 0.0, 0.5, 0.2322], ["Ga", 0.1667, 0.8333, 0.2322], ["Ga", 0.0, 0.0, 0.2322], ["Ga", 0.1667, 0.3333, 0.2322], ["Ga", 0.3333, 0.6667, 0.2322], ["Ga", 0.3333, 0.1667, 0.2322], ["Ga", 0.5, 0.5, 0.2322], ["Ga", 0.6667, 0.8333, 0.2322], ["Ga", 0.5, 0.0, 0.2322], ["Ga", 0.6667, 0.3333, 0.2322], ["Ga", 0.8333, 0.6667, 0.2322], ["Ga", 0.8333, 0.1667, 0.2322], ["N", 0.1667, 0.6667, 0.2465], ["N", 0.3333, 1.0, 0.2465], ["N", 0.1667, 0.1667, 0.2465], ["N", 0.3333, 0.5, 0.2465], ["N", 0.5, 0.8333, 0.2465], ["N", 0.5, 0.3333, 0.2465], ["N", 0.6667, 0.6667, 0.2465], ["N", 0.8333, 1.0, 0.2465], ["N", 0.6667, 0.1667, 0.2465], ["N", 0.8333, 0.5, 0.2465], ["N", 0.0, 0.8333, 0.2465], ["N", 1.0, 0.3333, 0.2465], ["H", 0.3333, 1.0, 0.2693], ["H", 0.1667, 0.1667, 0.2693], ["H", 0.3333, 0.5, 0.2693], ["H", 0.5, 0.8333, 0.2693], ["H", 0.6667, 0.6667, 0.2693], ["H", 0.6667, 0.1667, 0.2693], ["H", 0.8333, 0.5, 0.2693], ["H", 0.0, 0.8333, 0.2693], ["H", 1.0, 0.3333, 0.2693], ["O", 0.574, 0.3983, 0.901], ["Zr", 0.5253, 0.847, 0.6997], ["Zr", 0.8134, 0.003, 0.7441], ["Zr", 0.3369, 0.8632, 0.9252], ["O", 0.8044, 0.4612, 0.8665], ["O", 0.694, 0.8284, 0.7216], ["O", 0.3669, 0.5186, 0.914], ["O", 0.975, 0.9647, 0.7553], ["O", 0.0402, 0.6264, 0.7212], ["O", 0.8584, 0.161, 0.958], ["Zr", 0.9916, 0.3067, 0.6916], ["Zr", 0.0073, 0.8257, 0.9369], ["Zr", 0.7413, 0.5888, 0.8842], ["O", 0.0349, 0.0187, 0.9607], ["O", 0.2068, 0.0104, 0.7237], ["O", 0.6587, 0.8712, 0.9586], ["O", 0.6159, 0.5902, 0.8448], ["O", 0.1605, 0.4589, 0.7202], ["O", 0.1727, 0.3631, 0.6673], ["Ga", 0.5411, 0.9383, 0.795], ["O", 0.4938, 0.0189, 0.8284], ["O", 0.3023, 0.2507, 0.8302], ["O", 0.1681, 0.9607, 0.8403], ["O", 0.9181, 0.8774, 0.8075], ["O", 0.8365, 0.0587, 0.9037], ["Zr", 0.1132, 0.7797, 0.8617], ["O", 0.5262, 0.0962, 0.7767], ["O", 0.259, 0.0831, 0.7828], ["O", 0.5004, 0.3625, 0.7865], ["O", 0.8001, 0.6085, 0.7917], ["O", 0.9736, 0.4738, 0.6679], ["Zr", 0.5435, 0.9234, 0.8616], ["O", 0.1533, 0.847, 0.6653], ["O", 0.1639, 0.3396, 0.9572], ["O", 0.3024, 0.7901, 0.8543], ["Zr", 0.8656, 0.52, 0.7], ["O", 0.8405, 0.181, 0.7623], ["O", 0.2096, 0.9211, 0.9], ["Zr", 0.6855, 0.2209, 0.7438], ["O", 0.5592, 0.5429, 0.7158], ["O", 0.009, 0.9719, 0.9068], ["O", 0.9965, 0.1511, 0.7186], ["O", 0.942, 0.1519, 0.8173], ["O", 0.1808, 0.8434, 0.9581], ["O", 0.558, 0.6221, 0.7879], ["Zr", 0.6335, 0.5285, 0.7591], ["Zr", 0.3286, 0.9784, 0.7555], ["Ga", 0.8371, 0.4463, 0.9375], ["O", 0.6728, 0.3995, 0.7307], ["O", 0.6296, 0.3141, 0.8301], ["Ga", 0.7115, 0.7049, 0.6966], ["O", 0.2949, 0.5112, 0.8256], ["O", 0.6697, 0.3648, 0.6699], ["O", 0.3218, 0.313, 0.7183], ["O", 0.6476, 0.0304, 0.725], ["O", 0.1911, 0.674, 0.907], ["O", 0.7043, 0.7351, 0.9065], ["Zr", 0.3124, 0.9806, 0.6878], ["O", 0.4594, 0.4522, 0.666], ["Zr", 0.4199, 0.3628, 0.932], ["O", 0.055, 0.1154, 0.8591], ["Zr", 0.2192, 0.0973, 0.8779], ["Zr", 0.438, 0.1709, 0.8161], ["O", 0.0068, 0.4893, 0.9562], ["Zr", 0.0885, 0.0882, 0.8133], ["O", 0.3666, 0.1666, 0.667], ["O", 0.8597, 0.156, 0.6658], ["O", 0.3644, 0.8095, 0.7794], ["O", 0.1409, 0.7973, 0.7666], ["O", 0.5058, 0.8319, 0.9057], ["O", 0.4197, 0.167, 0.8647], ["Zr", 0.4423, 0.4638, 0.8196], ["Zr", 0.9574, 0.7806, 0.7681], ["O", 0.9077, 0.767, 0.8669], ["Zr", 0.9291, 0.2138, 0.8612], ["Zr", 0.1611, 0.1574, 0.7401], ["Zr", 0.0265, 0.1566, 0.9313], ["O", 0.7219, 0.14, 0.8609], ["O", 0.4987, 0.9982, 0.9567], ["Zr", 0.6814, 0.0676, 0.9309], ["O", 0.2338, 0.2261, 0.9108], ["O", 0.8206, 0.6599, 0.6719], ["Zr", 0.3421, 0.5015, 0.697], ["O", 0.4774, 0.1482, 0.7215], ["O", 0.3647, 0.6664, 0.6695], ["O", 0.8219, 0.676, 0.7338], ["O", 0.3432, 0.6865, 0.9555], ["O", 0.3735, 0.216, 0.9605], ["O", 0.8267, 0.3739, 0.7823], ["O", 0.5166, 0.0486, 0.8988], ["Zr", 0.2684, 0.6706, 0.816], ["O", 0.5056, 0.7884, 0.8256], ["O", 0.4068, 0.6725, 0.7257], ["Zr", 0.9909, 0.3209, 0.7894], ["Zr", 0.7054, 0.7824, 0.8167], ["O", 0.0493, 0.3306, 0.9001], ["Zr", 0.6253, 0.2528, 0.8774], ["Zr", 0.5378, 0.7004, 0.9334], ["O", 0.6864, 0.3972, 0.9609], ["Zr", 0.2108, 0.6469, 0.741], ["O", 0.0562, 0.648, 0.8269], ["O", 0.6956, 0.9207, 0.7847], ["O", 0.1429, 0.5338, 0.7804], ["Zr", 0.8411, 0.4726, 0.82], ["O", 0.7518, 0.2734, 0.9159], ["O", 0.8934, 0.6175, 0.9167], ["Ga", 0.8428, 0.8973, 0.8851], ["O", 0.8559, 0.7362, 0.9641], ["O", 0.8497, 0.3346, 0.7155], ["O", 0.9606, 0.376, 0.8327], ["O", 0.3393, 0.8576, 0.72], ["Zr", 0.1792, 0.5034, 0.9261], ["O", 0.48, 0.9663, 0.6683], ["O", 0.1312, 0.2412, 0.7787], ["Zr", 0.5054, 0.3285, 0.6967], ["O", 0.7296, 0.8992, 0.8547], ["O", 0.5143, 0.5347, 0.9604], ["O", 0.6496, 0.8007, 0.6686]]}, "structure_after_r2scan": {"lattice_angstrom": [[9.567, 5.524, 0.0], [-9.567, 5.524, 0.0], [0.0, 0.0, 44.738]], "sites_fractional": [["Ga", 0.9954, 0.4944, 0.6277], ["Ga", 0.1608, 0.827, 0.6256], ["Ga", 0.9962, 0.9965, 0.6202], ["Ga", 0.1651, 0.3353, 0.6268], ["Ga", 0.3342, 0.6633, 0.629], ["Ga", 0.3358, 0.1648, 0.6262], ["Ga", 0.4912, 0.49, 0.6268], ["Ga", 0.6596, 0.8229, 0.6282], ["Ga", 0.497, 0.9934, 0.6276], ["Ga", 0.6652, 0.3337, 0.6291], ["Ga", 0.8253, 0.6603, 0.6296], ["Ga", 0.8304, 0.1618, 0.6265], ["N", 0.1651, 0.661, 0.6138], ["N", 0.3307, 0.9952, 0.6123], ["N", 0.1658, 0.1651, 0.6137], ["N", 0.3305, 0.4981, 0.6119], ["N", 0.4988, 0.8295, 0.6128], ["N", 0.4996, 0.3291, 0.6119], ["N", 0.6611, 0.6583, 0.6135], ["N", 0.8265, 0.9911, 0.6124], ["N", 0.6629, 0.1646, 0.6143], ["N", 0.8311, 0.4996, 0.6135], ["N", 0.9913, 0.8264, 0.6127], ["N", 0.9967, 0.3297, 0.612], ["Ga", 0.167, 0.6649, 0.5698], ["Ga", 0.3338, 0.9996, 0.5691], ["Ga", 0.1685, 0.1686, 0.5687], ["Ga", 0.3335, 0.5007, 0.5691], ["Ga", 0.4995, 0.8326, 0.5695], ["Ga", 0.5011, 0.3336, 0.569], ["Ga", 0.6661, 0.6654, 0.5698], ["Ga", 0.8304, 0.9987, 0.5685], ["Ga", 0.6655, 0.1669, 0.57], ["Ga", 0.8328, 0.4999, 0.5699], ["Ga", 0.9983, 0.8303, 0.5685], ["Ga", 0.9998, 0.3336, 0.5691], ["N", 0.0, 0.5, 0.5548], ["N", 0.1667, 0.8333, 0.5548], ["N", 0.0, 0.0, 0.5548], ["N", 0.1667, 0.3333, 0.5548], ["N", 0.3333, 0.6667, 0.5548], ["N", 0.3333, 0.1667, 0.5548], ["N", 0.5, 0.5, 0.5548], ["N", 0.6667, 0.8333, 0.5548], ["N", 0.5, 0.0, 0.5548], ["N", 0.6667, 0.3333, 0.5548], ["N", 0.8333, 0.6667, 0.5548], ["N", 0.8333, 0.1667, 0.5548], ["Ga", 0.0, 0.5, 0.511], ["Ga", 0.1667, 0.8333, 0.511], ["Ga", 0.0, 0.0, 0.511], ["Ga", 0.1667, 0.3333, 0.511], ["Ga", 0.3333, 0.6667, 0.511], ["Ga", 0.3333, 0.1667, 0.511], ["Ga", 0.5, 0.5, 0.511], ["Ga", 0.6667, 0.8333, 0.511], ["Ga", 0.5, 0.0, 0.511], ["Ga", 0.6667, 0.3333, 0.511], ["Ga", 0.8333, 0.6667, 0.511], ["Ga", 0.8333, 0.1667, 0.511], ["N", 0.1667, 0.6667, 0.4967], ["N", 0.3333, 1.0, 0.4967], ["N", 0.1667, 0.1667, 0.4967], ["N", 0.3333, 0.5, 0.4967], ["N", 0.5, 0.8333, 0.4967], ["N", 0.5, 0.3333, 0.4967], ["N", 0.6667, 0.6667, 0.4967], ["N", 0.8333, 1.0, 0.4967], ["N", 0.6667, 0.1667, 0.4967], ["N", 0.8333, 0.5, 0.4967], ["N", 0.0, 0.8333, 0.4967], ["N", 1.0, 0.3333, 0.4967], ["Ga", 0.1667, 0.6667, 0.453], ["Ga", 0.3333, 1.0, 0.453], ["Ga", 0.1667, 0.1667, 0.453], ["Ga", 0.3333, 0.5, 0.453], ["Ga", 0.5, 0.8333, 0.453], ["Ga", 0.5, 0.3333, 0.453], ["Ga", 0.6667, 0.6667, 0.453], ["Ga", 0.8333, 1.0, 0.453], ["Ga", 0.6667, 0.1667, 0.453], ["Ga", 0.8333, 0.5, 0.453], ["Ga", 0.0, 0.8333, 0.453], ["Ga", 1.0, 0.3333, 0.453], ["N", 0.0, 0.5, 0.4387], ["N", 0.1667, 0.8333, 0.4387], ["N", 0.0, 0.0, 0.4387], ["N", 0.1667, 0.3333, 0.4387], ["N", 0.3333, 0.6667, 0.4387], ["N", 0.3333, 0.1667, 0.4387], ["N", 0.5, 0.5, 0.4387], ["N", 0.6667, 0.8333, 0.4387], ["N", 0.5, 0.0, 0.4387], ["N", 0.6667, 0.3333, 0.4387], ["N", 0.8333, 0.6667, 0.4387], ["N", 0.8333, 0.1667, 0.4387], ["Ga", 0.0, 0.5, 0.3949], ["Ga", 0.1667, 0.8333, 0.3949], ["Ga", 0.0, 0.0, 0.3949], ["Ga", 0.1667, 0.3333, 0.3949], ["Ga", 0.3333, 0.6667, 0.3949], ["Ga", 0.3333, 0.1667, 0.3949], ["Ga", 0.5, 0.5, 0.3949], ["Ga", 0.6667, 0.8333, 0.3949], ["Ga", 0.5, 0.0, 0.3949], ["Ga", 0.6667, 0.3333, 0.3949], ["Ga", 0.8333, 0.6667, 0.3949], ["Ga", 0.8333, 0.1667, 0.3949], ["N", 0.1667, 0.6667, 0.3806], ["N", 0.3333, 1.0, 0.3806], ["N", 0.1667, 0.1667, 0.3806], ["N", 0.3333, 0.5, 0.3806], ["N", 0.5, 0.8333, 0.3806], ["N", 0.5, 0.3333, 0.3806], ["N", 0.6667, 0.6667, 0.3806], ["N", 0.8333, 1.0, 0.3806], ["N", 0.6667, 0.1667, 0.3806], ["N", 0.8333, 0.5, 0.3806], ["N", 0.0, 0.8333, 0.3806], ["N", 1.0, 0.3333, 0.3806], ["H", 0.3333, 1.0, 0.3578], ["H", 0.1667, 0.1667, 0.3578], ["H", 0.3333, 0.5, 0.3578], ["H", 0.5, 0.8333, 0.3578], ["H", 0.6667, 0.6667, 0.3578], ["H", 0.6667, 0.1667, 0.3578], ["H", 0.8333, 0.5, 0.3578], ["H", 0.0, 0.8333, 0.3578], ["H", 1.0, 0.3333, 0.3578], ["Ga", 0.0028, 0.5018, 0.9985], ["Ga", 0.1719, 0.8378, 0.0006], ["Ga", 0.0064, 0.0035, 0.0018], ["Ga", 0.1694, 0.3363, 0.9992], ["Ga", 0.3373, 0.6725, 0.9983], ["Ga", 0.3396, 0.1746, 0.0002], ["Ga", 0.5061, 0.506, 0.0016], ["Ga", 0.6715, 0.8418, 0.9997], ["Ga", 0.5019, 0.0029, 0.9991], ["Ga", 0.6713, 0.3434, 0.9997], ["Ga", 0.8365, 0.6727, 0.0026], ["Ga", 0.8399, 0.17, 0.9996], ["N", 0.1697, 0.6687, 0.0132], ["N", 0.338, 0.0057, 0.0138], ["N", 0.1721, 0.1732, 0.0147], ["N", 0.335, 0.5046, 0.0134], ["N", 0.5015, 0.8371, 0.0142], ["N", 0.5054, 0.3401, 0.0155], ["N", 0.6693, 0.6745, 0.0151], ["N", 0.8383, 0.0038, 0.0146], ["N", 0.6708, 0.1712, 0.0125], ["N", 0.8417, 0.5071, 0.0148], ["N", 0.0085, 0.8392, 0.0159], ["N", 0.0034, 0.3369, 0.0139], ["Ga", 0.1668, 0.6664, 0.0574], ["Ga", 0.3341, 0.0009, 0.0577], ["Ga", 0.1678, 0.1681, 0.058], ["Ga", 0.333, 0.5006, 0.0574], ["Ga", 0.4998, 0.8335, 0.0577], ["Ga", 0.5008, 0.3342, 0.0584], ["Ga", 0.6667, 0.668, 0.0583], ["Ga", 0.8336, 0.0002, 0.0581], ["Ga", 0.6671, 0.1672, 0.0571], ["Ga", 0.8349, 0.5007, 0.058], ["Ga", 0.0015, 0.8343, 0.0587], ["Ga", 0.0006, 0.3339, 0.0576], ["N", 0.0, 0.5, 0.0724], ["N", 0.1667, 0.8333, 0.0724], ["N", 0.0, 0.0, 0.0724], ["N", 0.1667, 0.3333, 0.0724], ["N", 0.3333, 0.6667, 0.0724], ["N", 0.3333, 0.1667, 0.0724], ["N", 0.5, 0.5, 0.0724], ["N", 0.6667, 0.8333, 0.0724], ["N", 0.5, 0.0, 0.0724], ["N", 0.6667, 0.3333, 0.0724], ["N", 0.8333, 0.6667, 0.0724], ["N", 0.8333, 0.1667, 0.0724], ["Ga", 0.0, 0.5, 0.1161], ["Ga", 0.1667, 0.8333, 0.1161], ["Ga", 0.0, 0.0, 0.1161], ["Ga", 0.1667, 0.3333, 0.1161], ["Ga", 0.3333, 0.6667, 0.1161], ["Ga", 0.3333, 0.1667, 0.1161], ["Ga", 0.5, 0.5, 0.1161], ["Ga", 0.6667, 0.8333, 0.1161], ["Ga", 0.5, 0.0, 0.1161], ["Ga", 0.6667, 0.3333, 0.1161], ["Ga", 0.8333, 0.6667, 0.1161], ["Ga", 0.8333, 0.1667, 0.1161], ["N", 0.1667, 0.6667, 0.1304], ["N", 0.3333, 1.0, 0.1304], ["N", 0.1667, 0.1667, 0.1304], ["N", 0.3333, 0.5, 0.1304], ["N", 0.5, 0.8333, 0.1304], ["N", 0.5, 0.3333, 0.1304], ["N", 0.6667, 0.6667, 0.1304], ["N", 0.8333, 1.0, 0.1304], ["N", 0.6667, 0.1667, 0.1304], ["N", 0.8333, 0.5, 0.1304], ["N", 0.0, 0.8333, 0.1304], ["N", 1.0, 0.3333, 0.1304], ["Ga", 0.1667, 0.6667, 0.1742], ["Ga", 0.3333, 1.0, 0.1742], ["Ga", 0.1667, 0.1667, 0.1742], ["Ga", 0.3333, 0.5, 0.1742], ["Ga", 0.5, 0.8333, 0.1742], ["Ga", 0.5, 0.3333, 0.1742], ["Ga", 0.6667, 0.6667, 0.1742], ["Ga", 0.8333, 1.0, 0.1742], ["Ga", 0.6667, 0.1667, 0.1742], ["Ga", 0.8333, 0.5, 0.1742], ["Ga", 0.0, 0.8333, 0.1742], ["Ga", 1.0, 0.3333, 0.1742], ["N", 0.0, 0.5, 0.1885], ["N", 0.1667, 0.8333, 0.1885], ["N", 0.0, 0.0, 0.1885], ["N", 0.1667, 0.3333, 0.1885], ["N", 0.3333, 0.6667, 0.1885], ["N", 0.3333, 0.1667, 0.1885], ["N", 0.5, 0.5, 0.1885], ["N", 0.6667, 0.8333, 0.1885], ["N", 0.5, 0.0, 0.1885], ["N", 0.6667, 0.3333, 0.1885], ["N", 0.8333, 0.6667, 0.1885], ["N", 0.8333, 0.1667, 0.1885], ["Ga", 0.0, 0.5, 0.2322], ["Ga", 0.1667, 0.8333, 0.2322], ["Ga", 0.0, 0.0, 0.2322], ["Ga", 0.1667, 0.3333, 0.2322], ["Ga", 0.3333, 0.6667, 0.2322], ["Ga", 0.3333, 0.1667, 0.2322], ["Ga", 0.5, 0.5, 0.2322], ["Ga", 0.6667, 0.8333, 0.2322], ["Ga", 0.5, 0.0, 0.2322], ["Ga", 0.6667, 0.3333, 0.2322], ["Ga", 0.8333, 0.6667, 0.2322], ["Ga", 0.8333, 0.1667, 0.2322], ["N", 0.1667, 0.6667, 0.2465], ["N", 0.3333, 1.0, 0.2465], ["N", 0.1667, 0.1667, 0.2465], ["N", 0.3333, 0.5, 0.2465], ["N", 0.5, 0.8333, 0.2465], ["N", 0.5, 0.3333, 0.2465], ["N", 0.6667, 0.6667, 0.2465], ["N", 0.8333, 1.0, 0.2465], ["N", 0.6667, 0.1667, 0.2465], ["N", 0.8333, 0.5, 0.2465], ["N", 0.0, 0.8333, 0.2465], ["N", 1.0, 0.3333, 0.2465], ["H", 0.3333, 1.0, 0.2693], ["H", 0.1667, 0.1667, 0.2693], ["H", 0.3333, 0.5, 0.2693], ["H", 0.5, 0.8333, 0.2693], ["H", 0.6667, 0.6667, 0.2693], ["H", 0.6667, 0.1667, 0.2693], ["H", 0.8333, 0.5, 0.2693], ["H", 0.0, 0.8333, 0.2693], ["H", 1.0, 0.3333, 0.2693], ["O", 0.5637, 0.3919, 0.9015], ["Zr", 0.5133, 0.8362, 0.7], ["Zr", 0.7998, 0.9926, 0.7443], ["Zr", 0.3307, 0.8595, 0.9254], ["O", 0.7897, 0.4529, 0.8664], ["O", 0.679, 0.8153, 0.7225], ["O", 0.3589, 0.514, 0.914], ["O", 0.9617, 0.9534, 0.7547], ["O", 0.0263, 0.6115, 0.7215], ["O", 0.8509, 0.1554, 0.9579], ["Zr", 0.9799, 0.2984, 0.6919], ["Zr", 0.0028, 0.8215, 0.9368], ["Zr", 0.7307, 0.5826, 0.8846], ["O", 0.0263, 0.0126, 0.9608], ["O", 0.1954, 0.0008, 0.7236], ["O", 0.6537, 0.8638, 0.9588], ["O", 0.6038, 0.5807, 0.8451], ["O", 0.1481, 0.447, 0.7208], ["O", 0.1614, 0.3565, 0.6673], ["Ga", 0.5286, 0.9282, 0.7951], ["O", 0.4813, 0.0092, 0.8286], ["O", 0.2882, 0.2399, 0.8303], ["O", 0.1562, 0.9516, 0.8406], ["O", 0.9049, 0.869, 0.8072], ["O", 0.8289, 0.0525, 0.9037], ["Zr", 0.103, 0.7709, 0.8619], ["O", 0.5134, 0.0851, 0.7767], ["O", 0.2452, 0.0707, 0.7831], ["O", 0.4869, 0.3523, 0.7869], ["O", 0.7856, 0.5994, 0.7919], ["O", 0.9626, 0.466, 0.6681], ["Zr", 0.5341, 0.9159, 0.8618], ["O", 0.1447, 0.8386, 0.6654], ["O", 0.1595, 0.3336, 0.957], ["O", 0.2907, 0.781, 0.8545], ["Zr", 0.852, 0.5104, 0.7003], ["O", 0.8291, 0.1722, 0.7621], ["O", 0.1988, 0.9128, 0.9002], ["Zr", 0.6727, 0.2106, 0.744], ["O", 0.5467, 0.5326, 0.7157], ["O", 0.0003, 0.9655, 0.9069], ["O", 0.9838, 0.1411, 0.7184], ["O", 0.9303, 0.1443, 0.8174], ["O", 0.1765, 0.8413, 0.9582], ["O", 0.5432, 0.611, 0.7883], ["Zr", 0.6189, 0.5181, 0.7596], ["Zr", 0.3149, 0.9676, 0.7558], ["Ga", 0.8325, 0.4421, 0.937], ["O", 0.6581, 0.3884, 0.7312], ["O", 0.6184, 0.3016, 0.8299], ["Ga", 0.7018, 0.6964, 0.697], ["O", 0.2826, 0.5015, 0.8268], ["O", 0.6594, 0.3588, 0.6701], ["O", 0.3088, 0.3017, 0.718], ["O", 0.635, 0.0192, 0.7252], ["O", 0.1867, 0.6694, 0.9074], ["O", 0.6968, 0.7298, 0.9067], ["Zr", 0.3028, 0.9722, 0.6881], ["O", 0.4465, 0.4418, 0.666], ["Zr", 0.4077, 0.3568, 0.9319], ["O", 0.0399, 0.1034, 0.8592], ["Zr", 0.2073, 0.0887, 0.8776], ["Zr", 0.4258, 0.1609, 0.8164], ["O", 0.0025, 0.4853, 0.9562], ["Zr", 0.0752, 0.0785, 0.8134], ["O", 0.3573, 0.1576, 0.667], ["O", 0.85, 0.1481, 0.6658], ["O", 0.3506, 0.8003, 0.7799], ["O", 0.1268, 0.7853, 0.7659], ["O", 0.5004, 0.8282, 0.9059], ["O", 0.4083, 0.1601, 0.865], ["Zr", 0.4294, 0.4537, 0.8202], ["Zr", 0.9445, 0.7706, 0.768], ["O", 0.8952, 0.7598, 0.8664], ["Zr", 0.9175, 0.206, 0.8614], ["Zr", 0.1474, 0.1467, 0.7399], ["Zr", 0.0179, 0.1494, 0.9313], ["O", 0.7093, 0.1302, 0.8614], ["O", 0.4952, 0.9937, 0.957], ["Zr", 0.6745, 0.0632, 0.9306], ["O", 0.2237, 0.2189, 0.9104], ["O", 0.8109, 0.6521, 0.672], ["Zr", 0.3298, 0.4909, 0.6973], ["O", 0.4652, 0.1379, 0.7214], ["O", 0.3581, 0.6586, 0.6696], ["O", 0.8085, 0.6647, 0.7338], ["O", 0.3378, 0.6822, 0.9557], ["O", 0.365, 0.2117, 0.9605], ["O", 0.8155, 0.3663, 0.7823], ["O", 0.5056, 0.0418, 0.8993], ["Zr", 0.257, 0.6606, 0.8166], ["O", 0.4943, 0.7794, 0.8256], ["O", 0.3931, 0.6615, 0.7259], ["Zr", 0.9785, 0.3118, 0.7894], ["Zr", 0.6928, 0.7721, 0.8171], ["O", 0.0402, 0.3245, 0.9], ["Zr", 0.613, 0.246, 0.8775], ["Zr", 0.5303, 0.6955, 0.9335], ["O", 0.6844, 0.3923, 0.9611], ["Zr", 0.1982, 0.6365, 0.7415], ["O", 0.0441, 0.6391, 0.8272], ["O", 0.6835, 0.9108, 0.7848], ["O", 0.1324, 0.5245, 0.7809], ["Zr", 0.829, 0.4638, 0.8202], ["O", 0.7437, 0.2677, 0.9156], ["O", 0.8897, 0.612, 0.9156], ["Ga", 0.8362, 0.8909, 0.8844], ["O", 0.8536, 0.7246, 0.9639], ["O", 0.8338, 0.3228, 0.715], ["O", 0.9464, 0.3668, 0.8327], ["O", 0.327, 0.847, 0.7202], ["Zr", 0.1708, 0.4974, 0.926], ["O", 0.47, 0.9573, 0.6685], ["O", 0.1175, 0.2296, 0.7785], ["Zr", 0.4938, 0.3194, 0.6969], ["O", 0.7184, 0.8903, 0.8547], ["O", 0.5068, 0.5292, 0.9603], ["O", 0.6433, 0.7953, 0.669]]}, "definitions": "The barrier for holes is the channel's valence edge less the insulator's, and that for electrons is the insulator's conduction edge less the channel's. By our own rule, the glass's valence edge passes over one filled level for every 20 anions, which in oxides usually puts it 0.2 to 0.7 eV under the highest, and with nitrogen can put it further. Its conduction edge passes over up to as many empty levels that are spread over fewer than ten atoms.", "run_times": ["r²SCAN and HSE06 on the channel's crystal (4 atoms): 11 s on 16 vCPUs (Intel Xeon).", "melt, quench and vibrations of the glass with PET-MAD, 6 runs (103 atoms): 2,707 to 3,228 s each on 4 vCPUs (AMD EPYC).", "r²SCAN relaxation of the glass in the DFT code, 6 runs (103 atoms): 132 to 308 s each on 16 vCPUs (AMD EPYC).", "levels of the glass in the DFT code, once with HSE06 and twice with dielectric-dependent PBE0, 6 runs (103 atoms): 269 to 403 s each on 16 vCPUs (AMD EPYC, Intel Xeon).", "melt and quench of the insulator on the channel with PET-MAD, 10 runs (286 atoms): 1,227 to 2,098 s each on 16 vCPUs (AMD EPYC).", "r²SCAN relaxation of the stack in the DFT code, 10 runs (376 atoms): 314 to 930 s each on 16 vCPUs (Intel Xeon)."]}